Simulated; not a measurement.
{"formula": "Ba2SrWO6", "space_group": "R-3", "property": "Seebeck coefficient against doping and temperature", "of": {"carriers": "holes"}, "method": {"name": "Boltzmann equation at a constant relaxation time, on HSE06's bands with spin–orbit coupling, as our own script fitted them to its levels and r²SCAN's", "program": "The DFT code and BoltzTraP2 26.3.1"}, "notes": ["BoltzTraP2 interpolated the bands from 320 k-points that symmetry leaves distinct, and misses further points near the edges by about 1 meV.", "Each mass is that of one parabolic band with as many holes and the same conductivity or Seebeck coefficient.", "The values without an axis are for grains of all orientations side by side.", "While one sign of carrier conducts, the coefficient depends on how the relaxation time changes with energy, and not on its length. The second set of values has scattering in proportion to the density of states, which in doped crystals missed measurements by more, nearly always falling short, and sometimes had the wrong sign.", "Doping only moves the Fermi level in the static crystal's bands, which is crude at 10²¹ per cm³. Phonon drag and polarons are left out, and whether the crystal can be so doped or so heated isn't calculated.", "The remaining notes are on the crystal's structure and ground state.", "In a wide-gap oxide of Ti, V, Nb, Ta, Mo or W, the gap in r²SCAN is typically 0 to 15% below the measured edge of absorption, by our tests."], "caution": "Some of these results are doubtful; see the notes after them.", "values": {"net_doping_per_cm3": [1e+18, 1e+19, 1e+20, 1e+21], "seebeck_coefficient_microvolt_per_K": {"300 K": [812, 614, 415, 214], "600 K": [847, 649, 450, 250], "900 K": [880, 682, 484, 285]}, "seebeck_coefficient_with_scattering_by_density_of_states_microvolt_per_K": {"300 K": [812, 613, 415, 218], "600 K": [850, 652, 454, 253], "900 K": [879, 681, 483, 284]}, "seebeck_coefficient_by_axis_microvolt_per_K": {"a": {"300 K": [818, 620, 421, 219], "600 K": [848, 649, 450, 250], "900 K": [877, 678, 480, 281]}, "c": {"300 K": [801, 602, 404, 201], "600 K": [847, 648, 450, 251], "900 K": [889, 691, 493, 295]}}, "conductivity_over_relaxation_time_1e18_per_ohm_m_s": {"300 K": [0.0062, 0.062, 0.62, 6.1], "600 K": [0.0049, 0.049, 0.49, 4.7], "900 K": [0.0041, 0.041, 0.41, 4.0]}, "conductivity_over_relaxation_time_by_axis_1e18_per_ohm_m_s": {"a": {"300 K": [0.0064, 0.064, 0.64, 6.3], "600 K": [0.0052, 0.052, 0.52, 5.0], "900 K": [0.0043, 0.043, 0.43, 4.1]}, "c": {"300 K": [0.0059, 0.059, 0.58, 5.6], "600 K": [0.0044, 0.044, 0.43, 4.2], "900 K": [0.0037, 0.037, 0.37, 3.6]}}, "fermi_level_below_the_valence_band_top_eV": {"300 K": [-0.19, -0.13, -0.07, -0.01], "600 K": [-0.43, -0.31, -0.19, -0.06], "900 K": [-0.67, -0.49, -0.31, -0.13]}, "conductivity_mass_in_electron_masses": {"300 K": [4.5, 4.5, 4.5, 4.6], "600 K": [5.7, 5.7, 5.8, 5.9], "900 K": [6.9, 6.9, 6.9, 7.1]}, "seebeck_mass_in_electron_masses": {"300 K": [12, 12, 12, 11], "600 K": [7.7, 7.7, 7.7, 7.3], "900 K": [6.7, 6.7, 6.7, 6.5]}, "highest_power_factor_over_relaxation_time_1e10_W_per_m_K2_s": {"300 K": 28, "600 K": 30, "900 K": 32}, "doping_at_that_power_factor_per_cm3": {"300 K": 1e+21, "600 K": 1e+21, "900 K": 1e+21}, "seebeck_coefficient_at_that_power_factor_microvolt_per_K": {"300 K": 214, "600 K": 250, "900 K": 285}, "gap_of_these_bands_eV": 4.44}, "structure": {"cell": {"a": 6.125, "c": 14.634}, "sites": [["Ba", "6c", 0, 0, 0.2525], ["Sr", "3a", 0, 0, 0], ["W", "3b", 0, 0, 0.5], ["O", "18f", 0.0444, 0.4612, 0.2426]], "relaxed_in": "r²SCAN", "starting_structure": "a calculated one from the Materials Project"}, "ground_state": {"method": "r²SCAN", "program": "dft", "energy_above_hull_meV_per_atom": 0, "magnetic_order": "none"}, "notes_on_the_results": {"notes": ["The bands are r²SCAN's, corrected by a fit to HSE06's own levels at 53 k-points. Near the edges the fit misses a point that is left out of it by about 2 meV, on average.", "The bands have a gap of 4.44 eV, against a gap of 3.44 eV in r²SCAN with spin–orbit coupling.", "Within 0.3 eV of their top, the valence bands have maxima at the zone-boundary point k = (0, 0.5, 1) (3 valleys), at a point near k = (0.03, 0.1, 0.22) (one valley, 0.23 eV lower) and at Γ (one valley, 0.24 eV lower). Here k is in the reciprocal axes of the conventional cell. Valleys with a barrier of under 15 meV between them count as one.", "The highest power factor is sought among the dopings of 10¹⁷ to 10²¹ per cm³ that give the coefficient the carriers' own sign, and leave the Fermi level within 0.5 eV of the gap. At 300, 600 and 900 K it is still rising at one of those limits."], "on_the_method": {"known_error": "In our only tests with gaps over 1 eV in r²SCAN, on three oxides and TiCoSb, whose gaps reach 2.2 eV, it fell short of all 14 measured coefficients, typically by a third."}}, "run_times": {"this_property": ["r²SCAN+SOC single point with band energies, 6 runs (10 atoms, 4×4×4 k-mesh): from 8 s (bands at 6 k-points) to 22 s (bands at 112 k-points) on 16 vCPUs (AMD EPYC), summing to 86 s.", "Gaussian-process model of a hybrid's correction to the bands, 3 runs: 2 to 3 s each on 4 vCPUs (AMD EPYC), summing to 8 s.", "HSE06+SOC single point with band energies, 2 runs (10 atoms, 3×3×3 k-mesh, light settings): 76 s (bands at 20 k-points) and 2.5 min (bands at 27 k-points) on 16 vCPUs (AMD EPYC).", "BoltzTraP2, band interpolation and Boltzmann transport (10 atoms, 12 bands, 320 irreducible k-points): 7 s on 4 vCPUs (AMD EPYC).", "BoltzTraP2, band interpolation and search for valleys (10 atoms, 12 bands, 320 irreducible k-points): 4 s on 4 vCPUs (AMD EPYC).", "Together these used 84 vCPU-minutes."]}}